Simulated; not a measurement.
{"formula": "Pb2ZrTiO6", "space_group": "R3m", "property": "point defect", "of": {"defect": "Cl on O's site", "site": ["O", "9b", 0.1667, 0.8333, 0.2936]}, "method": {"name": "HSE06 supercell at one k-point, with the atoms relaxed from where r²SCAN left them after a search in PBEsol, and corrected for its size, with r²SCAN's changes of energy in a larger supercell of 130 atoms", "program": "VASP 6.6.1, with our DFT code for the band gap and the permittivities, and pydefect 0.10.1 for the correction", "known_error": "Twenty donors' levels were 0.13 eV from measured ones on average, but the eight deeper than 0.1 eV were 0.3 off and the worst 1.2; those tests had no larger supercell and no relaxation in the hybrid. This method failed a later check on impurities of many sorts, though it would have passed without the cases in Ge. It missed 11 of 52 measured levels, and we allowed at most a fifth. With each missed one put at a band edge, it was off by 17% of the gap on average, and a guess of mid-gap by 24%. That leaves out 54 more, which it hadn't settled or hadn't been run for. Of the 33 in hosts other than Ge it missed 2, and was off by 9%, against that guess's 24%."}, "notes": ["Only the nearest neighbours are listed, so longer bonds may be left out. An element's sites are numbered in the order in which the structure lists them.", "In such a compound of Pb and Ti, HSE06's gap may be too wide as well as too narrow, and the levels' depths err with it.", "The remaining notes are on the crystal's structure and ground state.", "In a wide-gap oxide of Ti, V, Nb, Ta, Mo or W, the gap in r²SCAN is typically 0 to 15% below the measured edge of absorption, by our tests."], "caution": "Some of these results are doubtful; see the notes after them.", "structure": {"cell": {"a": 5.735, "c": 14.245}, "sites": [["Pb", "3a", 0, 0, 0], ["Pb", "3a", 0, 0, 0.4975], ["Zr", "3a", 0, 0, 0.7296], ["Ti", "3a", 0, 0, 0.2297], ["O", "9b", 0.1667, 0.8333, 0.2936], ["O", "9b", 0.1768, 0.8232, 0.7987]], "relaxed_in": "r²SCAN", "starting_structure": "a calculated one from the Materials Project"}, "values": {"host_band_gap_eV": 3.9, "stable_charges": null, "transition_levels": [{"charges": "+1/0", "above_valence_band_eV": null, "below_conduction_band_eV": null}]}, "ground_state": {"method": "r²SCAN", "program": "our DFT code", "energy_above_hull_meV_per_atom": 31, "magnetic_order": "none"}, "notes_on_the_results": {"notes": ["Charges from +1 to −1 were calculated, in a supercell of 60 atoms whose images lie 10.0 Å apart. There, at one mean-value k-point, away from Γ, VASP relaxed 22 defect structures with PBEsol, and then, with r²SCAN, the best at each charge that the defect held. A relaxation stops, often at its first step in the second functional, once it is predicted to gain under 4 meV more in the first or 8 meV in the second, and that gain is counted. One that runs out of steps may have up to 50 meV left. The size correction (after Kumagai and Oba) uses a static permittivity of 30 to 171 by axis. Each of two sites of O had its own search through the charges. The numbers here are for the site O1, on which the defect costs least in r²SCAN, to within 0.05 eV, at a charge of 0.", "VASP then relaxed the perfect cell and two of the defect's structures in HSE06, on the same lattice. The perfect cell's atoms moved by up to 0.03 Å, which gained 0.04 eV, and the defect's structures were given the same moves beforehand. The valence-band top is the perfect cell's highest level, moved by r²SCAN's step from its k-point to the true top. The gap of 3.90 eV is HSE06's by our DFT code on r²SCAN's structure, plus the 0.02 eV by which relaxing widened it at the cell's k-point. These values leave out spin–orbit coupling, which narrows the ground state's gap by 0.04 eV.", "The study in r²SCAN has these doubts. An electron traps itself beside it by 0.54 eV, and in the perfect crystal by 0.39 eV, so the defect hardly binds it, and the energy and levels at a charge of 0 aren't counted. The hybrid started only from its structures, so a level beside a charge of 0 isn't settled here either.", "With r²SCAN, VASP also relaxed the states that are stable or nearly so in a larger supercell, of 130 atoms whose images lie 12.8 Å apart, and corrected them likewise. That changed their energies by +0.02 eV at +1 and 0.00 eV at 0. HSE06 wasn't run in that cell, and its energies at those charges are given the same changes.", "As the Fermi level rises through the gap, the defect's charge seems to go from +1 to 0. (+1/0) isn't settled, and came out 3.19 eV above the valence-band top and 0.72 eV below the conduction-band bottom. No negative state was found to be stable in the gap (but no starting structure put a second electron into the first one's distortion).", "Counting from the valence-band top, the study from r²SCAN's energies, in HSE06's gap of 3.88 eV on r²SCAN's structure, has (+1/0) at 3.35 eV. That study's energy at a charge of 0 isn't plain r²SCAN's, whose self-interaction tends to spread a carrier. The trapped electron's energy is taken from its orbital, as calculated in the same structure without that carrier. Not all of that study's levels are settled.", "At a charge of +1, it has 1 Ti at 2.36 Å and 1 Zr at 2.51 Å, where O had 1 Ti at 1.88 Å and 1 Zr at 2.22 Å. At a charge of 0, with one unpaired electron and 91% of the atoms' spin on one Ti, it has 1 Ti at 2.31 Å and 1 Zr at 2.50 Å, where O had 1 Ti at 1.88 Å and 1 Zr at 2.22 Å, and lies 0.3 Å off the site.", "The defect's own relaxation in HSE06 gained 0.05 eV at +1 and 0.03 eV at 0. With self-interaction taken out, the study in r²SCAN traps an electron 0.54 eV from the conduction-band bottom, at a charge of 0. Methods can differ by half an eV or more on such a carrier, even on one structure.", "The following capture's numbers are only for information, and aren't settled, since its level isn't. At a charge of 0 the defect can capture a hole from the valence-band top, which frees 3.19 eV. The atoms then move, by 3.2 amu^½ Å in mass-weighted distance, and give 0.95 eV to phonons, so the emission peaks at 2.24 eV. Of that relaxation, 0.31 eV is the correction for the cell's size, mostly for the ions' polarisation beyond it. The motion and its forces are only those within the cell. By the forces that set off that motion, the phonons' mean energy is 81 meV, and so the Huang–Rhys factor is 12. That makes the band 0.65 eV wide at half its height in the cold, and 0.68 eV at 300 K. The two states' parabolas cross 1.3 eV up, which is the classical barrier to capture without light. Any error in HSE06's gap passes into these energies.", "At a charge of −1 the extra electrons spread widely from each of the search's usual starting structures that settled in PBEsol, whose conduction band lies too low. So four distorted starting structures were relaxed again at a k-point where that band lies 0.11 eV higher. None gave a settled structure with those electrons localised in the gap. A DX centre isn't ruled out.", "The levels on the other site are only for information, and are from r²SCAN's energies in the first supercell, counted from HSE06's valence-band top. On O2 it costs 0.09 eV more in mid-gap, and has (+1/0) at 3.50 eV, though that isn't settled. On O2 the levels aren't settled, since at a charge of −1 the whole cell rearranged. Started from the same rearrangement, the perfect supercell gains nothing that matters in PBEsol, so the rearrangement is the defect's own, and reaches too far for this cell. So a lower state on another site may have been missed.", "This defect has settled charges or levels only in r²SCAN, so no other functional confirms them.", "The remaining notes are on the crystal's structure and ground state.", "Another structure of this formula, one from the Materials Project in space group P4mm, lies 10 meV per atom below the crystal."]}, "run_times": {"this_property": ["Our DFT code, r²SCAN single point (10 atoms, 4×4×4 k-mesh): 6 s on 4 vCPUs (AMD EPYC).", "Our DFT code, HSE06 single point with band energies (10 atoms, 50 k-points, bands at 3 k-points): 34 s on 16 vCPUs (AMD EPYC).", "Our DFT code, r²SCAN single point with band energies (10 atoms, 5×5×5 k-mesh, bands at 4 k-points): 7 s on 4 vCPUs (AMD EPYC).", "Our DFT code, r²SCAN DFPT Γ-point phonons, permittivity and Born charges with their ground state (10 atoms, 4×4×4 k-mesh, further k-points of its own for the field's response): 17 s on 16 vCPUs (AMD EPYC).", "Our DFT code, r²SCAN DFPT Γ-point phonons with their ground state (10 atoms, 320 k-points): 36 s on 16 vCPUs (AMD EPYC).", "pydefect, finite-size charge corrections, 31 runs: 2 to 3 s each on 4 vCPUs, summing to 67 s.", "Its runs, timed or not, include those on the perfect crystal, and the semilocal search for the defect's structures."]}}